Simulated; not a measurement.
{"formula": "K2AgCdCl5", "space_group": "Cmc2_1", "property": "relaxed structure and formation energy", "method": {"name": "r²SCAN+rVV10", "program": "dft"}, "notes": ["The hull is built from a list of measured and predicted phases of these elements, in the same method. Most of those were relaxed by a learned potential and then loosely by DFT, which in a few left the potential's cell as it was.", "In our tests the cohesive energies of 22 transition metals missed by 0.4 eV per atom on average, and a compound carries its elements' errors in proportion.", "A label such as K1 counts that element's sites, in the structure's order.", "The formation energy is relative to bcc K, fcc Ag, hcp Cd and Cl₂ molecules.", "Our list of phases has no other structure of this formula, so none was compared.", "r²SCAN+rVV10 puts Cu's and Ag's filled d levels too high, so such a compound's gap is typically 1 to 2 eV too narrow, and can close."], "caution": "Some of these results are doubtful; see the notes after them.", "structure": {"cell": {"a": 4.038, "b": 17.599, "c": 12.905}, "sites": [["K", "4a", 0, 0.1064, 0], ["K", "4a", 0, 0.1342, 0.3829], ["Ag", "4a", 0, 0.4773, 0.2313], ["Cd", "4a", 0, 0.2116, 0.6722], ["Cl", "4a", 0, 0.0665, 0.6283], ["Cl", "4a", 0, 0.2792, 0.0336], ["Cl", "4a", 0, 0.3061, 0.3074], ["Cl", "4a", 0, 0.3584, 0.6878], ["Cl", "4a", 0, 0.4932, 0.9176]], "relaxed_in": "r²SCAN+rVV10", "before_relaxation": {"source": "a calculated one from the Alexandria database", "space_group": "Cmc2_1", "cell": {"a": 4.128, "b": 18.112, "c": 13.56}, "sites": [["K", "4a", 0, 0.0957, 0], ["K", "4a", 0, 0.1338, 0.3625], ["Ag", "4a", 0, 0.4545, 0.2236], ["Cd", "4a", 0, 0.2195, 0.6443], ["Cl", "4a", 0, 0.0732, 0.6135], ["Cl", "4a", 0, 0.2719, 0.0099], ["Cl", "4a", 0, 0.2984, 0.2726], ["Cl", "4a", 0, 0.3615, 0.6698], ["Cl", "4a", 0, 0.4952, 0.8937]]}}, "values": {"formation_energy_eV_per_atom": -1.653, "energy_above_hull_meV_per_atom": 18, "cohesive_energy_eV_per_atom": 3.09, "band_gap_eV": 2.68, "gap_is_direct": true, "least_direct_gap_eV": 2.68, "density_g_per_cm3": 3.45, "volume_Å3_per_atom": 25.47, "magnetic_order": "none", "dimensions_of_bonding": 3, "is_polar": true, "nearest_neighbours_Å": {"Ag–Cl": 2.46, "Cd–Cl": 2.59, "K–Cl": 3.03}, "neighbours": {"K1": "8 Cl at 3.03 to 3.55 Å", "K2": "8 Cl at 3.05 to 3.38 Å", "Ag": "5 Cl (3 at 2.46 to 2.54 and 2 at 2.95 to 3.17 Å) [distorted AgCl₅ trigonal bipyramid]", "Cd": "6 Cl at 2.59 to 2.70 Å [CdCl₆ octahedron, angles 83 to 97°]", "Cl1": "2 Ag at 2.54 Å, 1 Cd at 2.62 Å and 2 K at 3.38 and 3.46 Å", "Cl2": "2 Cd at 2.70 Å (97° apart) and 3 K (1 at 3.07 and 2 at 3.19 Å)", "Cl3": "2 Cd at 2.69 Å (97° apart), 1 Ag at 3.17 Å and 3 K (1 at 3.18 and 2 at 3.55 Å)", "Cl4": "1 Cd at 2.59 Å, 1 Ag at 2.95 Å and 4 K (2 at 3.21 and 2 at 3.23 Å)", "Cl5": "1 Ag at 2.46 Å and 4 K (2 at 3.03 and 2 at 3.05 Å)"}, "shortest_distances_of_other_pairs_Å": {"K–Ag": 3.94, "Ag–Cd": 3.96, "K–Cd": 3.97}, "lowest_mixture_of_other_formulas": [{"formula": "K4CdCl6", "space_group": "R-3c", "share_of_atoms": 0.407, "formation_energy_eV_per_atom": -2.081, "structure_is_from": "the Materials Project"}, {"formula": "KCdCl3", "space_group": "Pnma", "share_of_atoms": 0.37, "formation_energy_eV_per_atom": -1.818, "structure_is_from": "the Materials Project"}, {"formula": "AgCl", "space_group": "Fm-3m", "share_of_atoms": 0.222, "formation_energy_eV_per_atom": -0.673, "structure_is_from": "the Materials Project"}], "energy_above_that_mixture_meV_per_atom": 18}, "notes_on_the_results": {"notes": ["DFT reaches this structure both by itself and after a learned potential has taken the relaxation's first steps. No distortion of lower symmetry was looked for, except any that an order of spins or orbitals brings, so the crystal may be unstable against one.", "The crystal's relaxation moved far from the starting structure.", "Through its 5 Cl, Ag shares edges with 2 Cd, and corners with 2 Ag (Ag–Cl–Ag 105°) and 1 Cd. Through its 6 Cl, Cd shares edges with 2 Ag and 2 Cd, and a corner with 1 Ag. That count leaves out K.", "No moments survive from a start with parallel spins.", "The band gap is direct, at Γ. The valence bands are as high at the zone-boundary point k = (0, 1, 0), to within 0.01 eV. Here k is in the reciprocal axes of the conventional cell."], "on_the_method": {"known_error": "On compounds with a large volume per atom in our tests, it missed measured formation enthalpies by 0.06 eV per atom and volumes by 1.7% on average. Its competing phases and elements may have used any of our builds. Put on one zero, their energies agreed within 0.13 meV per atom in nine of ten, but about one magnetic run in fifty ended in another state."}}, "run_times": {"relaxation_and_ground_state": ["The learned potential PET-MAD, first guess at the structure, which DFT may not use (18 atoms): 13 s on 4 vCPUs (AMD EPYC).", "r²SCAN+rVV10 single point, 2 runs (18 atoms, 20 k-points, spin-polarised): 28 to 32 s each on 4 vCPUs (Intel Xeon).", "r²SCAN+rVV10 single point (18 atoms, 120 k-points): 14 s on 16 vCPUs (Intel Xeon).", "r²SCAN+rVV10 relaxation, 2 runs (18 atoms, 20 k-points, 6 steps): 20 to 34 s each on 16 vCPUs (Intel Xeon).", "r²SCAN+rVV10 single point with band energies (18 atoms, 24 k-points, bands at 48 k-points): 25 s on 16 vCPUs (Intel Xeon).", "r²SCAN+rVV10 single point with band energies (18 atoms, 24 k-points, bands at 8 k-points): 43 s on 4 vCPUs (Intel Xeon).", "Together these used 33 vCPU-minutes."]}}